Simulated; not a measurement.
{"formula": "Nb3BAs", "space_group": "Cmcm", "property": "orbital make-up of the electronic states", "method": {"name": "r²SCAN, with Löwdin's projections of the states", "program": "our DFT code", "known_error": "In our tests on 61 crystals, our DFT code and VASP agreed within 0.05 eV on a centre and 1 point on a share nine times in ten, but another choice of orbitals often changes a share by 10 to 60% of itself, and typically moves a centre by 0.1 eV, or by 0.3 for an early metal's d and 0.7 for a metal's p."}, "notes": ["Our DFT code projects the states on free atoms' orbitals, made orthogonal by Löwdin's method, and our own script averages over energy, so counts and shares are approximate.", "A shell's centre is the mean energy of the middle 80% of its filled states, over all its element's atoms, and its marks are the means around their 10% and 90% points. Its count includes its share of the bonds, so a formally empty shell has one too.", "Energies are from the Fermi level, and states are counted down to −17 eV. A shell may have gaps between its marks, so its centre is a mean and needn't be a level. Weight in a distant band can pull a mark far out, and the centre too.", "Densities of states are of both spins, and are converged to about 5%, except beside narrow peaks and in dips. Those at the Fermi level are averaged over about 0.1 eV, so beside a steep edge they take in its tail.", "The rest of the states lies in shells that aren't named, such as most elements' outer s, or in no orbital, as between the atoms. Most metals' empty p shells aren't projected on, so their neighbours' counts and shares take in part of that weight."], "structure": {"cell": {"a": 3.416, "b": 10.529, "c": 8.461}, "sites": [["Nb", "4c", 0, 0.057, 0.25], ["Nb", "8f", 0, 0.3637, 0.0576], ["B", "4a", 0, 0, 0], ["As", "4c", 0, 0.7442, 0.25]], "relaxed_in": "r²SCAN", "starting_structure": "a calculated one from the Open Quantum Materials Database"}, "values": {"filled_shells": {"Nb 4d": {"electrons_per_atom": 4.2, "centre_eV": -2.93, "lower_mark_eV": -6.5, "upper_mark_eV": -0.8}, "B 2p": {"electrons_per_atom": 2.4, "centre_eV": -3.3, "lower_mark_eV": -5.3, "upper_mark_eV": -1.7}, "As 4s": {"electrons_per_atom": 1.4, "centre_eV": -12.66, "lower_mark_eV": -13.2, "upper_mark_eV": -9.9}, "As 4p": {"electrons_per_atom": 3.5, "centre_eV": -4.83, "lower_mark_eV": -6.3, "upper_mark_eV": -2.8}}, "states_at_the_fermi_level_per_eV_per_atom": 0.47, "mean_states_per_eV_per_atom_in_ranges_from_the_fermi_level": {"−1.5 to 0 eV": 0.39, "−0.3 to 0 eV": 0.42, "0 to 0.3 eV": 0.5, "0 to 1.5 eV": 0.69}, "shares_at_the_fermi_level_percent": {"Nb 4d": 85, "B 2p": 6, "As 4p": 5, "the rest": 5}, "states_at_the_fermi_level_per_eV_per_atom_of_its_element": {"Nb 4d": 0.67, "B 2p": 0.13, "As 4s": 0.012, "As 4p": 0.11}}, "ground_state": {"method": "r²SCAN", "program": "our DFT code", "energy_above_hull_meV_per_atom": 103, "magnetic_order": "none"}, "notes_on_the_results": {"notes": ["Within 1.5 eV of the Fermi level the density of states, per eV and atom and averaged over about 0.1 eV, is highest (0.88) at +1.35 eV. Within 1.5 eV of the Fermi level it is lowest (0.26) at −0.55 eV."]}, "run_times": {"this_property": ["Our DFT code, r²SCAN single point with density of states (10 atoms, 605 k-points, 3,200-point k-mesh for the density of states): 54 s on 16 vCPUs (Intel Xeon)."]}}